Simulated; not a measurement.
{"formula": "C35H24N2O14Rh2", "space_group": "P-1", "property": "band gap under pressure", "method": {"name": "r²SCAN+rVV10, from cells of slightly less and more volume with the shape and atoms relaxed, at 0 K", "program": "dft", "known_error": "In our tests of r²SCAN on nine mostly stiff crystals without moments, the gap's dE/d ln V was on average 1.0 eV from the measured one and its dE/dP 7 meV per GPa, though a soft crystal's error per GPa can be many times that."}, "notes": ["Its molecules, chains or layers are only weakly bound to one another, so the modulus, and any slope per GPa, is rough.", "The remaining notes are on the crystal's structure and ground state.", "In our tests on compounds of Rh, Ir, Pd, Pt or Au with oxygen or a halogen, the gap in r²SCAN+rVV10 was typically 30 to 50% narrower than HSE06's, which may itself be too wide."], "caution": "Some of these results are doubtful; see the notes after them.", "values": {"gap_slope_with_pressure_meV_per_GPa": 19.6, "gap_slope_with_log_volume_eV": -0.23, "least_direct_gap_slope_with_log_volume_eV": -0.24, "hydrostatic_bulk_modulus_GPa": 11.8}, "structure": {"cell": {"a": 9.446, "b": 10.085, "c": 10.994, "alpha": 69.97, "beta": 66.11, "gamma": 62.95}, "sites": [["N", "2i", 0.1487, 0.4863, 0.5072], ["H", "2i", -0.0082, 0.3981, 0.3339], ["H", "2i", -0.0059, 0.9043, 0.6265], ["H", "2i", 0.0503, 0.7083, 0.2607], ["H", "2i", 0.1812, 0.8464, 0.2991], ["H", "2i", 0.2126, 0.0881, 0.1493], ["H", "2i", 0.2643, 0.3739, 0.3464], ["H", "2i", 0.2471, 0.2196, 0.9098], ["H", "2i", 0.2566, 0.1941, 0.6899], ["H", "2i", 0.3642, 0.6741, 0.0872], ["H", "2i", 0.3902, 0.0749, 0.272], ["H", "2i", 0.3988, 0.8045, 0.8463], ["H", "2i", 0.4298, 0.9481, 0.6122], ["Rh", "2i", 0.3769, 0.4897, 0.5041], ["C", "1a", 0, 0, 0], ["C", "2i", 0.0033, 0.5566, 0.5922], ["C", "2i", 0.0478, 0.8937, 0.316], ["C", "2i", 0.0264, 0.1856, 0.704], ["C", "2i", 0.0492, 0.9687, 0.6415], ["C", "2i", 0.1314, 0.5721, 0.9904], ["C", "2i", 0.1455, 0.4297, 0.415], ["C", "2i", 0.1985, 0.1299, 0.678], ["C", "2i", 0.2214, 0.9111, 0.6172], ["C", "2i", 0.3054, 0.1398, 0.0984], ["C", "2i", 0.2958, 0.9932, 0.6338], ["C", "2i", 0.3242, 0.2135, 0.964], ["C", "2i", 0.3242, 0.7621, 0.5751], ["C", "2i", 0.4053, 0.1329, 0.1667], ["C", "2i", 0.4439, 0.2802, 0.8967], ["C", "2i", 0.4556, 0.7273, 0.0346], ["C", "2i", 0.4632, 0.3601, 0.7531], ["C", "2i", 0.4757, 0.8002, 0.8998], ["O", "2i", 0.0311, 0.8863, 0.9728], ["O", "2i", 0.0951, 0.5999, 0.8929], ["O", "2i", 0.1675, 0.5452, 0.0878], ["O", "2i", 0.2483, 0.6939, 0.5619], ["O", "2i", 0.3565, 0.3791, 0.7004], ["O", "2i", 0.4143, 0.5962, 0.3064], ["O", "2i", 0.4802, 0.7135, 0.5557]], "relaxed_in": "r²SCAN+rVV10", "starting_structure": "a measured one from the Crystallography Open Database"}, "ground_state": {"method": "r²SCAN+rVV10", "program": "dft", "energy_above_hull_meV_per_atom": 208, "band_gap_eV": 1.65, "magnetic_order": "none"}, "notes_on_the_results": {"notes": ["With 2% less and more volume (steps of 0.02 in ln V), and the shape and atoms relaxed, the pressure changes by +0.26 and −0.21 GPa, which is a bulk modulus of 11.8 GPa. Each 1% of volume changes a by 0.11%, b by 0.40% and c by 0.47%, and the angles too.", "The r²SCAN+rVV10 gap changes by +4 meV when squeezed and by −5 meV when stretched, so dE/d ln V is −0.23 eV and dE/dP is 19.6 meV per GPa.", "The gap stays direct, so the least direct gap has nearly the same slope.", "A slope of under 1 eV in the volume is within the method's error, so even its sign is unsure."]}, "run_times": {"this_property": ["r²SCAN+rVV10 relaxation in a fixed cell, 11 runs (77 atoms, 48 k-points): from 27 s (2 steps) to 3.1 min (8 steps) on 16 vCPUs, summing to 24 min.", "r²SCAN+rVV10 single point with band energies, 3 runs (77 atoms, 12 k-points, bands at 71 k-points): 44 to 90 s each on 16 vCPUs (Intel Xeon), summing to 3.5 min.", "Together these used 7.2 vCPU-hours."]}}